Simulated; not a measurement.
{"material": "ScRe₂ on O-terminated diamond(111)", "family": "contacts to diamond", "design": {"semiconductor": "diamond", "face": "(111)", "contact": "ScRe2", "termination": "O"}, "name": "ScRe₂ on O-terminated diamond(111)", "semiconductor": "diamond", "semiconductor_face": "(111)", "contact": "ScRe2", "contact_structure": "relaxed from COD 1522214", "contact_space_group": "P6_3/mmc", "spin": "none, so any magnetic order is left out", "terminating_element": "O", "segregated_element": null, "method": "Periodic cells of alternating semiconductor and contact, each with two interfaces and its own orientation of the contact, which takes the strain. The learned potential PET-MAD chose each cell's endings and arrangement. Our DFT code then relaxed all but the semiconductor's middle in r²SCAN (PAW, 480 eV). A barrier joins r²SCAN's Fermi level to the bulk's HSE06 band edges through the electrostatic potential in that middle, with spin–orbit coupling in the valence edge. It and the interface energy are means of the cell's two interfaces. The interface energy is against the bulk semiconductor and the strained contact, whose strain energy is the learned potential's, at the chemical potentials given, which are in the middle of any range that is left free, and against the pure element for any added atoms. That with no reservoir has each cell at the potentials that favour it least, of those that the two crystals allow. A relaxation has settled once its forces are under 0.12 eV/Å and the next step promises under 0.03 eV, or once they are under 0.35 eV/Å and two steps have gained under 0.03 eV.", "check_against_measurements": {"summary": "This method failed its comparison with measurements on such contacts. Against published hole barriers of 38 contacts on bare or terminated diamond, it was 0.62 eV off (root mean square), and 0.31 eV too high on average. The difference between two contacts or terminations was 0.66 eV off, which ties with the 0.67 eV of predicting none. Compounds and interface energies are unchecked. That comparison came before terminated faces were made to keep their order, and a rerun of most of those cases was no better. The calculated gap is 5.30 eV, against a measured 5.47 (as quoted by Baumann and Nemanich, Journal of Applied Physics 83, 2072, 1998). So these values are this method's, and aren't known to be a real contact's.", "properties": {}}, "notes": ["the interface energy includes the added atoms' binding, against their own gas or crystal, so it can be negative", "every interface is clean and at 0 K; the search lets the outer 3 to 4 Å of each crystal mix, which for a reactive metal can take up most or all of the contact, as that may be only 11 Å thick", "the search is short and can miss the lowest arrangement, and the barriers have no image lowering or band bending", "the k-mesh is shifted to leave out the zone's centre, so states at a band's very edge aren't sampled; a negative barrier means that the Fermi level lies in the band, and its size is rough", "VASP supplied the band edges' small steps from the k-mesh to the true extrema, and the spin–orbit shift", "each face has one terminating atom for each of its outer atoms, and the search favoured arrangements that keep that layer on it under the contact"], "electron_barrier_eV": 3.97, "hole_barrier_eV": 1.32, "hse06_band_gap_eV": 5.3, "interface_energy_J_per_m2": -4.05, "interface_energy_with_no_reservoir_J_per_m2": -3.7, "values_are": "means over the cells", "cells_without_a_result": 0, "barrier_standard_error_eV": 0.37, "barrier_standard_error_is": "from the 0.52 eV by which such a contact's cells usually scatter", "chemical_potentials_against_the_elements_eV": {"C": 0.0, "Sc": -0.59, "Re": -0.3}, "cells": [{"contact_face": "(10-10)", "contact_strains_percent": [1.8, -4.3], "area_angstrom2": 43.9, "formula": "C144O16Re25Sc16", "electron_barrier_eV": 3.8, "hole_barrier_eV": 1.5, "interface_energy_J_per_m2": -3.98, "rough_electron_barriers_at_the_semiconductors_upper_and_lower_faces_from_the_field_in_its_middle_eV": [3.86, 3.74], "k_mesh": [6, 4, 1], "largest_force_eV_per_angstrom": 0.189, "relaxation_settled": true, "thickest_mixed_layer_angstrom": 0.0, "contact_atoms": 41, "contact_atoms_over_3.6_angstrom_from_the_semiconductors": 30, "structure_from_the_learned_potential": {"lattice_angstrom": [[5.035, 0.0, 0.0], [0.0, 8.722, 0.0], [-0.014, -0.039, 36.679]], "species": ["Re", "Re", "Re", "Re", "Re", "Sc", "Sc", "Re", "Sc", "Sc", "O", "O", "O", "O", "O", "O", "O", "O", "C", "C", "C", "C", "C", "C", "C", "C", "C", "C", "C", "C", "C", "C", "C", "C", "C", "C", "C", "C", "C", "C", "C", "C", "C", "C", "C", "C", "C", "C", "C", "C", "C", "C", "C", "C", "C", "C", "C", "C", "C", "C", "C", "C", "C", "C", "C", "C", "C", "C", "C", "C", "C", "C", "C", "C", "C", "C", "C", "C", "C", "C", "C", "C", "C", "C", "C", "C", "C", "C", "C", "C", "C", "C", "C", "C", "C", "C", "C", "C", "C", "C", "C", "C", "C", "C", "C", "C", "C", "C", "C", "C", "C", "C", "C", "C", "C", "C", "C", "C", "C", "C", "C", "C", "C", "C", "C", "C", "C", "C", "C", "C", "C", "C", "C", "C", "C", "C", "C", "C", "C", "C", "C", "C", "C", "C", "C", "C", "C", "C", "C", "C", "C", "C", "C", "C", "C", "C", "C", "C", "C", "C", "C", "C", "O", "O", "O", "O", "O", "O", "O", "O", "Sc", "Sc", "Sc", "Sc", "Re", "Re", "Re", "Re", "Re", "Re", "Re", "Sc", "Sc", "Re", "Re", "Sc", "Sc", "Re", "Re", "Re", "Re", "Re", "Re", "Sc", "Sc", "Re", "Re", "Sc", "Sc", "Re", "Re"], "cartesian_positions_angstrom": [[2.52, 0.642, -13.885], [2.519, 5.21, -13.791], [3.796, 2.918, -13.39], [1.236, 2.926, -13.386], [2.517, 7.192, -11.965], [-0.001, 8.535, -11.492], [-0.003, 5.668, -11.355], [0.003, 2.457, -11.353], [2.518, 1.326, -11.189], [2.515, 4.262, -11.105], [2.522, 7.3, -10.042], [-0.005, 7.219, -9.958], [1.24, 5.08, -9.858], [3.792, 5.087, -9.858], [3.854, 0.751, -9.889], [1.183, 0.755, -9.889], [2.511, 2.86, -9.785], [5.041, 3.058, -9.666], [2.515, 7.279, -8.599], [0.001, 7.255, -8.566], [3.786, 5.092, -8.475], [1.261, 5.092, -8.476], [3.794, 0.739, -8.5], [1.241, 0.736, -8.503], [2.513, 2.9, -8.421], [0.0, 2.93, -8.347], [1.253, 7.996, -8.034], [3.78, 7.993, -8.036], [2.524, 5.831, -8.001], [5.04, 5.821, -7.968], [2.513, 1.447, -7.943], [0.002, 1.456, -7.93], [3.767, 3.643, -7.895], [1.265, 3.645, -7.885], [1.27, 7.99, -6.456], [3.783, 7.999, -6.457], [2.518, 5.832, -6.437], [0.005, 5.827, -6.427], [2.518, 1.445, -6.408], [0.007, 1.447, -6.408], [3.768, 3.652, -6.39], [1.268, 3.642, -6.38], [3.779, 6.553, -5.93], [1.261, 6.55, -5.916], [0.01, 8.715, -5.927], [2.524, 8.718, -5.923], [5.039, 4.375, -5.892], [2.516, 4.377, -5.884], [3.777, 2.182, -5.899], [1.265, 2.178, -5.888], [3.772, 6.548, -4.376], [1.266, 6.547, -4.368], [5.039, 8.708, -4.382], [2.528, 8.718, -4.376], [5.033, 4.366, -4.36], [2.52, 4.375, -4.355], [3.781, 2.18, -4.367], [1.262, 2.174, -4.356], [3.777, 5.094, -3.845], [1.258, 5.093, -3.85], [0.002, 7.264, -3.856], [3.787, 0.727, -3.856], [2.518, 7.276, -3.851], [1.263, 0.716, -3.858], [0.002, 2.907, -3.846], [2.522, 2.908, -3.852], [3.777, 5.088, -2.313], [1.259, 5.088, -2.313], [0.0, 7.268, -2.313], [3.777, 0.727, -2.313], [2.518, 7.268, -2.313], [1.259, 0.727, -2.313], [0.0, 2.907, -2.313], [2.518, 2.907, -2.313], [0.0, 5.814, -1.799], [2.518, 5.814, -1.799], [1.259, 7.995, -1.799], [0.0, 1.454, -1.799], [3.777, 7.995, -1.799], [2.518, 1.454, -1.799], [1.259, 3.634, -1.799], [3.777, 3.634, -1.799], [0.0, 5.814, -0.257], [2.518, 5.814, -0.257], [1.259, 7.995, -0.257], [0.0, 1.454, -0.257], [3.777, 7.995, -0.257], [2.518, 1.454, -0.257], [1.259, 3.634, -0.257], [3.777, 3.634, -0.257], [1.259, 6.541, 0.257], [3.777, 6.541, 0.257], [2.518, 8.722, 0.257], [1.259, 2.18, 0.257], [0.0, 0.0, 0.257], [3.777, 2.18, 0.257], [2.518, 4.361, 0.257], [0.0, 4.361, 0.257], [1.259, 6.541, 1.799], [3.777, 6.541, 1.799], [2.518, 8.722, 1.799], [1.259, 2.18, 1.799], [0.0, 0.0, 1.799], [3.777, 2.18, 1.799], [2.518, 4.361, 1.799], [0.0, 4.361, 1.799], [2.518, 7.268, 2.313], [0.0, 7.268, 2.313], [3.777, 0.727, 2.313], [2.518, 2.907, 2.313], [1.259, 0.727, 2.313], [0.0, 2.907, 2.313], [3.777, 5.088, 2.313], [1.259, 5.088, 2.313], [2.514, 7.27, 3.855], [-0.003, 7.27, 3.844], [3.773, 0.731, 3.858], [2.519, 2.914, 3.848], [1.252, 0.732, 3.854], [-0.003, 2.906, 3.856], [3.772, 5.086, 3.848], [1.266, 5.093, 3.846], [3.778, 7.994, 4.363], [-0.002, 5.81, 4.353], [2.51, 1.467, 4.368], [2.523, 5.815, 4.363], [1.259, 3.634, 4.362], [-0.002, 1.46, 4.379], [1.252, 7.997, 4.362], [3.775, 3.634, 4.355], [3.773, 8.0, 5.897], [-0.002, 5.804, 5.888], [1.257, 7.995, 5.9], [2.513, 5.812, 5.896], [3.767, 3.636, 5.898], [1.255, 3.635, 5.905], [2.51, 1.467, 5.908], [5.034, 1.456, 5.925], [3.781, 6.538, 6.4], [1.248, 6.536, 6.402], [2.513, 0.016, 6.401], [5.034, 8.719, 6.423], [5.029, 4.348, 6.415], [2.51, 4.359, 6.419], [3.771, 2.189, 6.429], [1.257, 2.192, 6.436], [3.789, 6.537, 7.925], [1.244, 6.539, 7.923], [2.511, 0.017, 7.921], [-0.008, 8.72, 7.954], [-0.005, 4.349, 7.95], [2.513, 4.351, 7.968], [3.769, 2.188, 7.991], [1.254, 2.187, 7.996], [2.517, 7.268, 8.374], [1.241, 0.729, 8.466], [3.783, 0.73, 8.467], [1.242, 5.086, 8.46], [3.786, 5.086, 8.461], [-0.004, 2.904, 8.541], [-0.001, 7.268, 8.55], [2.514, 2.905, 8.534], [2.507, 7.256, 9.722], [1.208, 0.75, 9.844], [3.812, 0.761, 9.843], [1.207, 5.066, 9.839], [3.82, 5.067, 9.838], [-0.0, 7.249, 9.889], [5.027, 2.906, 9.952], [2.504, 2.907, 9.963], [2.515, 8.673, 11.002], [2.513, 5.844, 11.003], [-0.006, 1.386, 11.351], [-0.006, 4.428, 11.354], [2.508, 2.904, 11.828], [1.19, 7.265, 13.163], [3.837, 7.265, 13.166], [2.51, 0.813, 13.61], [2.508, 5.003, 13.613], [3.826, 2.911, 14.287], [1.196, 2.911, 14.296], [-0.008, 5.571, 15.169], [-0.008, 0.25, 15.166], [2.508, 7.274, 15.33], [-0.007, 2.907, 16.615], [2.509, 4.548, 16.67], [2.511, 1.272, 16.673], [3.736, 7.271, 17.494], [1.28, 7.274, 17.497], [5.022, 5.088, 18.223], [-0.012, 0.73, 18.231], [1.282, 2.915, 18.959], [3.731, 2.914, 18.964], [2.505, 5.641, 19.792], [2.505, 0.174, 19.802], [-0.013, 7.263, 19.83], [2.503, 2.932, 21.101], [-0.014, 4.625, 21.284], [-0.012, 1.196, 21.272], [1.185, 7.25, 22.192], [3.826, 7.25, 22.194]]}, "structure_relaxed_in_r2scan": {"lattice_angstrom": [[5.035, 0.0, 0.0], [0.0, 8.722, 0.0], [-0.008, 0.089, 36.733]], "species": ["Re", "Re", "Re", "Re", "Re", "Sc", "Sc", "Re", "Sc", "Sc", "O", "O", "O", "O", "O", "O", "O", "O", "C", "C", "C", "C", "C", "C", "C", "C", "C", "C", "C", "C", "C", "C", "C", "C", "C", "C", "C", "C", "C", "C", "C", "C", "C", "C", "C", "C", "C", "C", "C", "C", "C", "C", "C", "C", "C", "C", "C", "C", "C", "C", "C", "C", "C", "C", "C", "C", "C", "C", "C", "C", "C", "C", "C", "C", "C", "C", "C", "C", "C", "C", "C", "C", "C", "C", "C", "C", "C", "C", "C", "C", "C", "C", "C", "C", "C", "C", "C", "C", "C", "C", "C", "C", "C", "C", "C", "C", "C", "C", "C", "C", "C", "C", "C", "C", "C", "C", "C", "C", "C", "C", "C", "C", "C", "C", "C", "C", "C", "C", "C", "C", "C", "C", "C", "C", "C", "C", "C", "C", "C", "C", "C", "C", "C", "C", "C", "C", "C", "C", "C", "C", "C", "C", "C", "C", "C", "C", "C", "C", "C", "C", "C", "C", "O", "O", "O", "O", "O", "O", "O", "O", "Sc", "Sc", "Sc", "Sc", "Re", "Re", "Re", "Re", "Re", "Re", "Re", "Sc", "Sc", "Re", "Re", "Sc", "Sc", "Re", "Re", "Re", "Re", "Re", "Re", "Sc", "Sc", "Re", "Re", "Sc", "Sc", "Re", "Re"], "cartesian_positions_angstrom": [[2.518, 0.503, -13.879], [2.518, 5.121, -13.802], [3.785, 2.792, -13.303], [1.252, 2.794, -13.302], [2.519, 7.119, -12.036], [0.001, 8.403, -11.592], [0.001, 5.6, -11.366], [0.001, 2.245, -11.273], [2.518, 1.219, -11.181], [2.519, 4.198, -11.08], [2.52, 7.334, -10.087], [0.001, 7.193, -9.97], [1.263, 5.086, -9.872], [3.775, 5.084, -9.872], [3.876, 0.764, -9.881], [1.162, 0.764, -9.88], [2.52, 2.814, -9.784], [5.034, 3.133, -9.682], [2.519, 7.278, -8.609], [-0.002, 7.25, -8.573], [3.777, 5.082, -8.483], [1.254, 5.079, -8.484], [3.798, 0.735, -8.488], [1.236, 0.731, -8.485], [2.519, 2.882, -8.415], [-0.002, 2.921, -8.362], [1.255, 7.985, -8.04], [3.78, 7.991, -8.044], [2.514, 5.821, -8.014], [5.035, 5.812, -7.986], [2.517, 1.439, -7.949], [-0.001, 1.451, -7.926], [3.766, 3.636, -7.9], [1.268, 3.633, -7.901], [1.257, 7.981, -6.46], [3.773, 7.981, -6.464], [2.518, 5.824, -6.445], [-0.002, 5.814, -6.436], [2.518, 1.435, -6.413], [-0.001, 1.446, -6.404], [3.768, 3.637, -6.388], [1.267, 3.641, -6.388], [3.776, 6.541, -5.927], [1.258, 6.539, -5.926], [-0.004, 8.709, -5.928], [2.516, 8.702, -5.927], [5.034, 4.363, -5.895], [2.52, 4.369, -5.889], [3.773, 2.171, -5.893], [1.262, 2.173, -5.896], [3.778, 6.544, -4.376], [1.257, 6.542, -4.373], [5.036, 8.718, -4.376], [2.515, 8.712, -4.376], [5.035, 4.365, -4.362], [2.517, 4.37, -4.357], [3.774, 2.178, -4.362], [1.262, 2.18, -4.364], [3.777, 5.092, -3.851], [1.257, 5.09, -3.85], [-0.001, 7.271, -3.861], [3.773, 0.721, -3.859], [2.518, 7.264, -3.859], [1.259, 0.724, -3.858], [-0.001, 2.906, -3.85], [2.518, 2.909, -3.848], [3.777, 5.088, -2.313], [1.259, 5.088, -2.313], [0.0, 7.268, -2.313], [3.777, 0.727, -2.313], [2.518, 7.268, -2.313], [1.259, 0.727, -2.313], [0.0, 2.907, -2.313], [2.518, 2.907, -2.313], [0.0, 5.814, -1.799], [2.518, 5.814, -1.799], [1.259, 7.995, -1.799], [0.0, 1.454, -1.799], [3.777, 7.995, -1.799], [2.518, 1.454, -1.799], [1.259, 3.634, -1.799], [3.777, 3.634, -1.799], [0.0, 5.814, -0.257], [2.518, 5.814, -0.257], [1.259, 7.995, -0.257], [0.0, 1.454, -0.257], [3.777, 7.995, -0.257], [2.518, 1.454, -0.257], [1.259, 3.634, -0.257], [3.777, 3.634, -0.257], [1.259, 6.541, 0.257], [3.777, 6.541, 0.257], [2.518, 8.722, 0.257], [1.259, 2.18, 0.257], [0.0, 0.0, 0.257], [3.777, 2.18, 0.257], [2.518, 4.361, 0.257], [0.0, 4.361, 0.257], [1.259, 6.541, 1.799], [3.777, 6.541, 1.799], [2.518, 8.722, 1.799], [1.259, 2.18, 1.799], [0.0, 0.0, 1.799], [3.777, 2.18, 1.799], [2.518, 4.361, 1.799], [0.0, 4.361, 1.799], [2.518, 7.268, 2.313], [0.0, 7.268, 2.313], [3.777, 0.727, 2.313], [2.518, 2.907, 2.313], [1.259, 0.727, 2.313], [0.0, 2.907, 2.313], [3.777, 5.088, 2.313], [1.259, 5.088, 2.313], [2.518, 7.266, 3.852], [-0.002, 7.267, 3.853], [3.778, 0.73, 3.857], [2.518, 2.908, 3.856], [1.258, 0.728, 3.858], [-0.002, 2.905, 3.857], [3.776, 5.09, 3.852], [1.258, 5.085, 3.85], [3.775, 7.997, 4.366], [0.002, 5.809, 4.363], [2.518, 1.458, 4.373], [2.515, 5.81, 4.365], [1.257, 3.633, 4.369], [0.0, 1.457, 4.377], [1.259, 7.994, 4.366], [3.776, 3.637, 4.368], [3.782, 7.993, 5.902], [0.002, 5.812, 5.896], [1.257, 8.0, 5.904], [2.518, 5.809, 5.905], [3.778, 3.632, 5.913], [1.261, 3.632, 5.914], [2.519, 1.46, 5.918], [5.035, 1.46, 5.925], [3.784, 6.534, 6.412], [1.254, 6.539, 6.411], [2.522, 0.007, 6.413], [5.035, 8.723, 6.423], [5.037, 4.356, 6.422], [2.52, 4.353, 6.431], [3.775, 2.19, 6.444], [1.262, 2.19, 6.443], [3.781, 6.537, 7.936], [1.251, 6.537, 7.936], [2.517, 0.006, 7.942], [0.0, 8.722, 7.956], [-0.001, 4.354, 7.964], [2.517, 4.355, 7.986], [3.779, 2.187, 8.007], [1.258, 2.188, 8.006], [2.517, 7.264, 8.394], [1.243, 0.73, 8.472], [3.792, 0.729, 8.472], [1.246, 5.088, 8.47], [3.788, 5.088, 8.469], [0.001, 2.911, 8.542], [-0.002, 7.273, 8.544], [2.519, 2.908, 8.552], [2.517, 7.262, 9.745], [1.215, 0.749, 9.856], [3.818, 0.748, 9.856], [1.212, 5.056, 9.852], [3.82, 5.057, 9.852], [-0.004, 7.262, 9.881], [5.033, 2.913, 9.955], [2.516, 2.91, 9.997], [2.516, 8.682, 11.017], [2.516, 5.841, 11.009], [-0.002, 1.406, 11.345], [-0.002, 4.417, 11.365], [2.514, 2.906, 11.884], [1.189, 7.262, 13.148], [3.835, 7.262, 13.15], [2.512, 0.79, 13.661], [2.512, 5.024, 13.662], [3.816, 2.906, 14.333], [1.207, 2.906, 14.333], [-0.006, 5.582, 15.17], [-0.006, 0.231, 15.167], [2.511, 7.272, 15.327], [-0.006, 2.908, 16.642], [2.511, 4.53, 16.695], [2.511, 1.284, 16.694], [3.752, 7.269, 17.514], [1.27, 7.269, 17.514], [5.028, 5.09, 18.27], [-0.007, 0.732, 18.26], [1.274, 2.916, 19.016], [3.747, 2.916, 19.016], [2.51, 5.647, 19.82], [2.51, 0.178, 19.811], [-0.007, 7.27, 19.878], [2.51, 2.921, 21.21], [-0.008, 4.587, 21.369], [-0.007, 1.238, 21.346], [1.197, 7.255, 22.165], [3.823, 7.254, 22.165]]}}, {"contact_face": "(0001)", "contact_strains_percent": [-4.3, -4.3], "area_angstrom2": 22.0, "formula": "C64O8Re17Sc10", "electron_barrier_eV": 4.14, "hole_barrier_eV": 1.15, "interface_energy_J_per_m2": -4.12, "k_mesh": [6, 6, 1], "largest_force_eV_per_angstrom": 0.306, "relaxation_settled": true, "thickest_mixed_layer_angstrom": 0.0, "contact_atoms": 27, "contact_atoms_over_3.6_angstrom_from_the_semiconductors": 21, "structure_from_the_learned_potential": {"lattice_angstrom": [[5.035, 0.0, 0.0], [-2.518, 4.361, 0.0], [-2.388, 1.555, 39.022]], "species": ["Re", "Re", "Re", "Sc", "Re", "Sc", "O", "O", "O", "O", "C", "C", "C", "C", "C", "C", "C", "C", "C", "C", "C", "C", "C", "C", "C", "C", "C", "C", "C", "C", "C", "C", "C", "C", "C", "C", "C", "C", "C", "C", "C", "C", "C", "C", "C", "C", "C", "C", "C", "C", "C", "C", "C", "C", "C", "C", "C", "C", "C", "C", "C", "C", "C", "C", "C", "C", "C", "C", "C", "C", "C", "C", "C", "C", "O", "O", "O", "O", "Sc", "Re", "Sc", "Re", "Re", "Re", "Sc", "Re", "Sc", "Re", "Re", "Re", "Sc", "Re", "Sc", "Re", "Re", "Re", "Sc", "Re", "Sc"], "cartesian_positions_angstrom": [[-1.401, 3.76, -12.831], [2.34, 1.528, -12.834], [-0.109, 1.527, -12.809], [1.132, 3.712, -11.174], [3.62, 2.275, -10.585], [1.192, 0.767, -10.261], [1.093, 3.738, -9.232], [-0.161, 1.547, -9.113], [-1.459, 3.665, -8.94], [2.396, 1.619, -8.948], [0.666, 3.982, -7.97], [-0.605, 1.805, -7.862], [-0.743, 3.332, -7.836], [3.039, 1.166, -7.841], [1.241, 3.653, -6.486], [-0.026, 1.474, -6.462], [2.554, 1.437, -6.399], [-1.221, 3.618, -6.393], [1.257, 2.186, -6.008], [2.516, 4.366, -6.011], [0.011, 4.361, -5.835], [3.78, 2.184, -5.819], [1.256, 2.183, -4.396], [-0.004, 0.002, -4.397], [2.522, -0.004, -4.345], [3.774, 2.181, -4.334], [1.253, 0.729, -3.866], [0.008, 2.899, -3.849], [3.783, 0.723, -3.846], [2.508, 2.91, -3.868], [1.259, 0.727, -2.313], [0.0, 2.907, -2.313], [3.777, 0.727, -2.313], [2.518, 2.907, -2.313], [2.518, 1.454, -1.799], [1.259, 3.634, -1.799], [0.0, 1.454, -1.799], [-1.259, 3.634, -1.799], [2.518, 1.454, -0.257], [1.259, 3.634, -0.257], [0.0, 1.454, -0.257], [-1.259, 3.634, -0.257], [-1.259, 2.18, 0.257], [-2.518, 4.361, 0.257], [1.259, 2.18, 0.257], [0.0, 4.361, 0.257], [-1.259, 2.18, 1.799], [-2.518, 4.361, 1.799], [1.259, 2.18, 1.799], [0.0, 4.361, 1.799], [0.0, 2.907, 2.313], [1.259, 0.727, 2.313], [2.518, 2.907, 2.313], [3.777, 0.727, 2.313], [-0.005, 2.9, 3.848], [1.257, 0.732, 3.866], [2.513, 2.897, 3.844], [3.772, 0.733, 3.863], [1.257, 3.632, 4.336], [-1.264, 3.631, 4.339], [-0.002, 1.456, 4.397], [2.517, 1.456, 4.394], [1.252, 3.63, 5.816], [-1.266, 3.624, 5.831], [-0.004, 1.458, 6.013], [2.511, 1.458, 6.007], [-0.012, 4.32, 6.39], [2.514, 4.319, 6.391], [1.252, 2.208, 6.46], [-1.266, 2.206, 6.487], [-0.006, 3.764, 7.834], [2.504, 3.768, 7.835], [1.25, 2.878, 7.864], [-1.273, 2.87, 7.966], [2.588, 0.186, 8.942], [-0.079, 0.185, 8.945], [1.255, 2.364, 9.117], [-1.27, 2.374, 9.228], [1.255, 0.805, 10.26], [1.254, 3.816, 10.579], [-1.267, 2.334, 11.168], [1.248, 2.329, 12.792], [0.021, 0.208, 12.831], [2.479, 0.21, 12.844], [-1.27, 2.369, 14.512], [1.247, 3.819, 15.018], [1.245, 0.915, 15.595], [2.534, 3.078, 17.272], [-0.044, 3.077, 17.275], [3.763, 0.948, 17.281], [1.244, 0.916, 18.953], [1.242, 3.826, 19.508], [-1.275, 2.371, 20.068], [1.243, 2.336, 21.743], [0.015, 0.206, 21.745], [2.474, 0.209, 21.746], [-1.27, 2.371, 23.428], [1.245, 3.825, 23.997], [1.245, 0.919, 24.515]]}, "structure_relaxed_in_r2scan": {"lattice_angstrom": [[5.035, 0.0, 0.0], [-2.518, 4.361, 0.0], [-2.383, 1.526, 39.082]], "species": ["Re", "Re", "Re", "Sc", "Re", "Sc", "O", "O", "O", "O", "C", "C", "C", "C", "C", "C", "C", "C", "C", "C", "C", "C", "C", "C", "C", "C", "C", "C", "C", "C", "C", "C", "C", "C", "C", "C", "C", "C", "C", "C", "C", "C", "C", "C", "C", "C", "C", "C", "C", "C", "C", "C", "C", "C", "C", "C", "C", "C", "C", "C", "C", "C", "C", "C", "C", "C", "C", "C", "C", "C", "C", "C", "C", "C", "O", "O", "O", "O", "Sc", "Re", "Sc", "Re", "Re", "Re", "Sc", "Re", "Sc", "Re", "Re", "Re", "Sc", "Re", "Sc", "Re", "Re", "Re", "Sc", "Re", "Sc"], "cartesian_positions_angstrom": [[-1.358, 3.721, -12.855], [2.399, 1.502, -12.854], [-0.086, 1.508, -12.851], [1.164, 3.694, -11.18], [3.656, 2.256, -10.604], [1.208, 0.761, -10.238], [1.1, 3.734, -9.241], [-0.14, 1.538, -9.118], [-1.439, 3.652, -8.962], [2.416, 1.609, -8.963], [0.674, 3.975, -7.968], [-0.598, 1.798, -7.862], [-0.74, 3.325, -7.841], [3.043, 1.162, -7.84], [1.243, 3.642, -6.492], [-0.024, 1.468, -6.456], [2.553, 1.432, -6.4], [-1.221, 3.622, -6.402], [1.262, 2.178, -6.008], [2.517, 4.359, -6.007], [0.013, 4.358, -5.839], [3.772, 2.187, -5.821], [1.263, 2.179, -4.398], [-0.006, -0.005, -4.4], [2.524, -0.011, -4.342], [3.778, 2.177, -4.334], [1.253, 0.72, -3.868], [0.007, 2.896, -3.844], [3.782, 0.721, -3.849], [2.517, 2.908, -3.862], [1.259, 0.727, -2.313], [0.0, 2.907, -2.313], [3.777, 0.727, -2.313], [2.518, 2.907, -2.313], [2.518, 1.454, -1.799], [1.259, 3.634, -1.799], [0.0, 1.454, -1.799], [-1.259, 3.634, -1.799], [2.518, 1.454, -0.257], [1.259, 3.634, -0.257], [0.0, 1.454, -0.257], [-1.259, 3.634, -0.257], [-1.259, 2.18, 0.257], [-2.518, 4.361, 0.257], [1.259, 2.18, 0.257], [0.0, 4.361, 0.257], [-1.259, 2.18, 1.799], [-2.518, 4.361, 1.799], [1.259, 2.18, 1.799], [0.0, 4.361, 1.799], [0.0, 2.907, 2.313], [1.259, 0.727, 2.313], [2.518, 2.907, 2.313], [3.777, 0.727, 2.313], [0.002, 2.899, 3.845], [1.256, 0.731, 3.865], [2.514, 2.898, 3.842], [3.776, 0.725, 3.867], [1.259, 3.626, 4.338], [-1.26, 3.625, 4.342], [-0.001, 1.455, 4.399], [2.517, 1.454, 4.393], [1.255, 3.636, 5.823], [-1.256, 3.63, 5.841], [-0.003, 1.454, 6.006], [2.518, 1.456, 6.002], [-0.003, 4.328, 6.398], [2.521, 4.323, 6.396], [1.257, 2.207, 6.465], [-1.26, 2.202, 6.485], [0.005, 3.761, 7.836], [2.509, 3.763, 7.84], [1.257, 2.877, 7.867], [-1.261, 2.859, 7.959], [2.596, 0.172, 8.956], [-0.074, 0.175, 8.959], [1.263, 2.352, 9.123], [-1.254, 2.378, 9.235], [1.262, 0.798, 10.235], [1.257, 3.795, 10.599], [-1.259, 2.311, 11.174], [1.255, 2.3, 12.849], [0.021, 0.149, 12.846], [2.494, 0.145, 12.844], [-1.256, 2.319, 14.546], [1.268, 3.777, 15.069], [1.269, 0.864, 15.637], [2.56, 3.032, 17.312], [-0.008, 3.029, 17.295], [3.794, 0.892, 17.299], [1.274, 0.869, 18.999], [1.272, 3.778, 19.534], [-1.248, 2.326, 20.072], [1.27, 2.298, 21.774], [0.036, 0.164, 21.775], [2.508, 0.159, 21.756], [-1.238, 2.324, 23.433], [1.28, 3.78, 24.001], [1.286, 0.867, 24.527]]}}], "notes_on_the_results": {"notes": ["the search could add or remove atoms at the chemical potentials given, as if from a reservoir, and the interface energy includes what that gained; had the two crystals been their only source, with pure elements left over, the same cells would give −3.70 J/m², or less if those elements reacted in turn"]}, "run_times": ["structure search with the learned potential PET-MAD, 2 runs (99 to 201 atoms): 1,182 to 1,190 s each on 16 vCPUs (AMD EPYC).", "r²SCAN relaxation in our DFT code, 2 runs (99 to 201 atoms): 326 to 1,129 s each on 16 vCPUs (Intel Xeon).", "r²SCAN single point in our DFT code, 2 runs (99 to 201 atoms): 261 to 761 s each on 16 vCPUs (AMD EPYC)."]}